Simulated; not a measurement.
{"material": "amorphous Hf₀.₉Y₀.₁O₁.₁₉N₀.₅₁ on 4H-SiC", "family": "amorphous insulators on GaN and silicon carbide", "design": {"channel": "4H-SiC", "host": "Hf", "guest": "Y", "share": 0.1, "nitrogen": 0.3}, "what": "one periodic stack of amorphous Hf₀.₉Y₀.₁O₁.₁₉N₀.₅₁ and 4H-SiC(0001), with two interfaces", "formula": "Hf33Y4C120H24N22O51Si120", "method": "Quenched from the melt with the learned potential PET-MAD, and partly relaxed in r²SCAN with the channel's inner planes held. The barriers use this stack's line-up, HSE06 edges for the channel, and dielectric-dependent PBE0 edges for the vibrating glass. The channel is two mirrored halves, whose backs are capped with hydrogen and face each other across a gap.", "check_against_measurements": {"summary": "Barriers for holes were compared with 18 photoemission values from three groups, mostly of simple oxides on GaN. A change of insulator within one group's values was 0.63 eV off, against 1.03 eV for predicting no change, but among the metal oxides alone it was hardly better than predicting no change. Barriers for electrons failed the same check (1.6 eV off, no better than no change), and oxynitrides, the interface's own dipole and the other properties are unchecked.", "properties": {"barrier for holes": {"bar": "missed, with an error in a change of 0.63 eV, where 0.5 was allowed and predicting no change gives 1.03", "least_change_taken_as_resolved": "0.65 eV"}}, "failed": {"barrier for electrons": "an error in a change of 1.63 eV, against a bar of 0.50 and 1.60 for predicting no change"}}, "known_limit": "Against 12 measured cases on GaN and SiC, ten of this method's conduction edges were within about 0.8 eV, as often high as low. MgO's was about 3 eV too low, and that of an oxide of Al and Ti 1.5 eV too high. So a change in the barrier for electrons between insulators was no better than predicting none.", "caveats": ["By our own rule, a cell is partly crystallised if its cations' strongest Bragg peak is over half a perfect crystal's. Glassy ones have 0.15 to 0.4 of it, and some lie between.", "The hybrid's gaps of these glasses can miss those of real films by about 2 eV either way. Silica's is 9.9 eV against a measured 8.9 (Afanas'ev and Stesmans, 2000), and MgO's barriers on GaN are 2.3 eV for holes and 0.1 for electrons, against a measured 1.2 and 2.8 (Supardan and colleagues, 2019)."], "against_photoemission": "This very pair wasn't compared. In the check's HfO₂ on 4H-SiC, the insulator's conduction edge over the channel's valence edge is 0.23 eV above one group's measured value, and the barrier for holes is 0.57 eV above one group's measured value. Nitrogen moves the valence edge, and this design may miss by another amount.", "quench_ps": 13.8, "partly_crystallised": false, "strongest_bragg_peak_of_the_cations": 0.348, "barriers_ev": {"electrons": -0.189, "holes": 1.368}, "r2scan_gap_at_one_k_point_ev": 2.113, "largest_force_left_ev_angstrom": 0.093, "structure_from_learned_potential": {"lattice_angstrom": [[9.228, 5.328, 0.0], [-9.228, 5.328, 0.0], [0.0, 0.0, 44.027]], "sites_fractional": [["Si", 0.999, 0.4995, 0.6245], ["Si", 0.1643, 0.8347, 0.6226], ["Si", 0.9969, 0.0013, 0.6209], ["Si", 0.1635, 0.3342, 0.6219], ["Si", 0.3306, 0.6691, 0.6213], ["Si", 0.3278, 0.1685, 0.623], ["Si", 0.497, 0.5018, 0.6225], ["Si", 0.6626, 0.8354, 0.6207], ["Si", 0.4962, 0.0046, 0.6216], ["Si", 0.6607, 0.3354, 0.6234], ["Si", 0.8325, 0.6719, 0.6245], ["Si", 0.8298, 0.167, 0.6217], ["C", 0.1632, 0.6666, 0.6084], ["C", 0.3295, 0.0017, 0.6081], ["C", 0.1626, 0.1683, 0.6076], ["C", 0.3306, 0.5016, 0.6083], ["C", 0.4967, 0.8363, 0.6078], ["C", 0.496, 0.3348, 0.6082], ["C", 0.6653, 0.6688, 0.6086], ["C", 0.8301, 0.0008, 0.6075], ["C", 0.6641, 0.1696, 0.6081], ["C", 0.8322, 0.5028, 0.6099], ["C", 0.998, 0.8349, 0.6083], ["C", 0.9975, 0.3344, 0.6083], ["Si", 0.1654, 0.6662, 0.5654], ["Si", 0.3325, 0.0002, 0.5653], ["Si", 0.1662, 0.1671, 0.5651], ["Si", 0.3329, 0.5, 0.5652], ["Si", 0.4992, 0.8339, 0.5649], ["Si", 0.4995, 0.3335, 0.5655], ["Si", 0.6669, 0.6666, 0.5655], ["Si", 0.8329, 0.0002, 0.5648], ["Si", 0.6662, 0.1676, 0.5653], ["Si", 0.8333, 0.5006, 0.5663], ["Si", 0.9995, 0.8332, 0.5654], ["Si", 0.9995, 0.3338, 0.5654], ["C", 0.1667, 0.5, 0.5511], ["C", 0.3333, 0.8333, 0.5511], ["C", 0.1667, 1.0, 0.5511], ["C", 0.3333, 0.3333, 0.5511], ["C", 0.5, 0.6667, 0.5511], ["C", 0.5, 0.1667, 0.5511], ["C", 0.6667, 0.5, 0.5511], ["C", 0.8333, 0.8333, 0.5511], ["C", 0.6667, 1.0, 0.5511], ["C", 0.8333, 0.3333, 0.5511], ["C", 0.0, 0.6667, 0.5511], ["C", 0.0, 0.1667, 0.5511], ["Si", 0.1667, 0.5, 0.5081], ["Si", 0.3333, 0.8333, 0.5081], ["Si", 0.1667, 1.0, 0.5081], ["Si", 0.3333, 0.3333, 0.5081], ["Si", 0.5, 0.6667, 0.5081], ["Si", 0.5, 0.1667, 0.5081], ["Si", 0.6667, 0.5, 0.5081], ["Si", 0.8333, 0.8333, 0.5081], ["Si", 0.6667, 1.0, 0.5081], ["Si", 0.8333, 0.3333, 0.5081], ["Si", 0.0, 0.6667, 0.5081], ["Si", 0.0, 0.1667, 0.5081], ["C", 0.1667, 0.6667, 0.4937], ["C", 0.3333, 0.0, 0.4937], ["C", 0.1667, 0.1667, 0.4937], ["C", 0.3333, 0.5, 0.4937], ["C", 0.5, 0.8333, 0.4937], ["C", 0.5, 0.3333, 0.4937], ["C", 0.6667, 0.6667, 0.4937], ["C", 0.8333, 0.0, 0.4937], ["C", 0.6667, 0.1667, 0.4937], ["C", 0.8333, 0.5, 0.4937], ["C", 0.0, 0.8333, 0.4937], ["C", 0.0, 0.3333, 0.4937], ["Si", 0.1667, 0.6667, 0.4509], ["Si", 0.3333, 0.0, 0.4509], ["Si", 0.1667, 0.1667, 0.4509], ["Si", 0.3333, 0.5, 0.4509], ["Si", 0.5, 0.8333, 0.4509], ["Si", 0.5, 0.3333, 0.4509], ["Si", 0.6667, 0.6667, 0.4509], ["Si", 0.8333, 0.0, 0.4509], ["Si", 0.6667, 0.1667, 0.4509], ["Si", 0.8333, 0.5, 0.4509], ["Si", 0.0, 0.8333, 0.4509], ["Si", 0.0, 0.3333, 0.4509], ["C", 1.0, 0.5, 0.4367], ["C", 0.1667, 0.8333, 0.4367], ["C", 0.0, 0.0, 0.4367], ["C", 0.1667, 0.3333, 0.4367], ["C", 0.3333, 0.6667, 0.4367], ["C", 0.3333, 0.1667, 0.4367], ["C", 0.5, 0.5, 0.4367], ["C", 0.6667, 0.8333, 0.4367], ["C", 0.5, 1.0, 0.4367], ["C", 0.6667, 0.3333, 0.4367], ["C", 0.8333, 0.6667, 0.4367], ["C", 0.8333, 0.1667, 0.4367], ["Si", 1.0, 0.5, 0.3937], ["Si", 0.1667, 0.8333, 0.3937], ["Si", 0.0, 0.0, 0.3937], ["Si", 0.1667, 0.3333, 0.3937], ["Si", 0.3333, 0.6667, 0.3937], ["Si", 0.3333, 0.1667, 0.3937], ["Si", 0.5, 0.5, 0.3937], ["Si", 0.6667, 0.8333, 0.3937], ["Si", 0.5, 1.0, 0.3937], ["Si", 0.6667, 0.3333, 0.3937], ["Si", 0.8333, 0.6667, 0.3937], ["Si", 0.8333, 0.1667, 0.3937], ["C", 0.1667, 0.6667, 0.3794], ["C", 0.3333, 0.0, 0.3794], ["C", 0.1667, 0.1667, 0.3794], ["C", 0.3333, 0.5, 0.3794], ["C", 0.5, 0.8333, 0.3794], ["C", 0.5, 0.3333, 0.3794], ["C", 0.6667, 0.6667, 0.3794], ["C", 0.8333, 0.0, 0.3794], ["C", 0.6667, 0.1667, 0.3794], ["C", 0.8333, 0.5, 0.3794], ["C", 0.0, 0.8333, 0.3794], ["C", 0.0, 0.3333, 0.3794], ["H", 0.1667, 0.6667, 0.3551], ["H", 0.3333, 0.0, 0.3551], ["H", 0.1667, 0.1667, 0.3551], ["H", 0.3333, 0.5, 0.3551], ["H", 0.5, 0.8333, 0.3551], ["H", 0.5, 0.3333, 0.3551], ["H", 0.6667, 0.6667, 0.3551], ["H", 0.8333, 0.0, 0.3551], ["H", 0.6667, 0.1667, 0.3551], ["H", 0.8333, 0.5, 0.3551], ["H", 0.0, 0.8333, 0.3551], ["H", 0.0, 0.3333, 0.3551], ["Si", 0.0039, 0.5002, 0.9998], ["Si", 0.1702, 0.8334, 0.9995], ["Si", 0.004, 0.0027, 0.9998], ["Si", 0.1661, 0.3308, 0.9998], ["Si", 0.3369, 0.6691, 0.9982], ["Si", 0.3364, 0.172, 0.0009], ["Si", 0.507, 0.5022, 0.9975], ["Si", 0.6725, 0.84, 0.9966], ["Si", 0.5033, 0.0029, 0.0001], ["Si", 0.6697, 0.3356, 0.001], ["Si", 0.8393, 0.669, 0.9995], ["Si", 0.8371, 0.1728, 0.0009], ["C", 0.171, 0.6684, 0.0139], ["C", 0.3354, 0.0023, 0.0131], ["C", 0.1694, 0.1682, 0.0148], ["C", 0.3371, 0.5009, 0.0115], ["C", 0.5035, 0.8351, 0.013], ["C", 0.5027, 0.3369, 0.0145], ["C", 0.671, 0.6707, 0.012], ["C", 0.8367, 0.0028, 0.0136], ["C", 0.6672, 0.1678, 0.0148], ["C", 0.8372, 0.5024, 0.0141], ["C", 0.0043, 0.835, 0.0136], ["C", 0.0046, 0.3362, 0.0152], ["Si", 0.1676, 0.6669, 0.0569], ["Si", 0.3335, 0.0002, 0.057], ["Si", 0.1668, 0.1671, 0.0574], ["Si", 0.3343, 0.5004, 0.0561], ["Si", 0.5009, 0.8336, 0.0565], ["Si", 0.5003, 0.3344, 0.0573], ["Si", 0.6673, 0.6676, 0.0562], ["Si", 0.8335, 0.0, 0.0567], ["Si", 0.6665, 0.1665, 0.0574], ["Si", 0.8341, 0.5006, 0.0571], ["Si", 0.0006, 0.8333, 0.0569], ["Si", 0.0011, 0.3339, 0.0575], ["C", 0.1667, 0.5, 0.0714], ["C", 0.3333, 0.8333, 0.0714], ["C", 0.1667, 1.0, 0.0714], ["C", 0.3333, 0.3333, 0.0714], ["C", 0.5, 0.6667, 0.0714], ["C", 0.5, 0.1667, 0.0714], ["C", 0.6667, 0.5, 0.0714], ["C", 0.8333, 0.8333, 0.0714], ["C", 0.6667, 1.0, 0.0714], ["C", 0.8333, 0.3333, 0.0714], ["C", 0.0, 0.6667, 0.0714], ["C", 0.0, 0.1667, 0.0714], ["Si", 0.1667, 0.5, 0.1144], ["Si", 0.3333, 0.8333, 0.1144], ["Si", 0.1667, 1.0, 0.1144], ["Si", 0.3333, 0.3333, 0.1144], ["Si", 0.5, 0.6667, 0.1144], ["Si", 0.5, 0.1667, 0.1144], ["Si", 0.6667, 0.5, 0.1144], ["Si", 0.8333, 0.8333, 0.1144], ["Si", 0.6667, 1.0, 0.1144], ["Si", 0.8333, 0.3333, 0.1144], ["Si", 0.0, 0.6667, 0.1144], ["Si", 0.0, 0.1667, 0.1144], ["C", 0.1667, 0.6667, 0.1287], ["C", 0.3333, 0.0, 0.1287], ["C", 0.1667, 0.1667, 0.1287], ["C", 0.3333, 0.5, 0.1287], ["C", 0.5, 0.8333, 0.1287], ["C", 0.5, 0.3333, 0.1287], ["C", 0.6667, 0.6667, 0.1287], ["C", 0.8333, 0.0, 0.1287], ["C", 0.6667, 0.1667, 0.1287], ["C", 0.8333, 0.5, 0.1287], ["C", 0.0, 0.8333, 0.1287], ["C", 0.0, 0.3333, 0.1287], ["Si", 0.1667, 0.6667, 0.1716], ["Si", 0.3333, 0.0, 0.1716], ["Si", 0.1667, 0.1667, 0.1716], ["Si", 0.3333, 0.5, 0.1716], ["Si", 0.5, 0.8333, 0.1716], ["Si", 0.5, 0.3333, 0.1716], ["Si", 0.6667, 0.6667, 0.1716], ["Si", 0.8333, 0.0, 0.1716], ["Si", 0.6667, 0.1667, 0.1716], ["Si", 0.8333, 0.5, 0.1716], ["Si", 0.0, 0.8333, 0.1716], ["Si", 0.0, 0.3333, 0.1716], ["C", 1.0, 0.5, 0.1857], ["C", 0.1667, 0.8333, 0.1857], ["C", 0.0, 0.0, 0.1857], ["C", 0.1667, 0.3333, 0.1857], ["C", 0.3333, 0.6667, 0.1857], ["C", 0.3333, 0.1667, 0.1857], ["C", 0.5, 0.5, 0.1857], ["C", 0.6667, 0.8333, 0.1857], ["C", 0.5, 1.0, 0.1857], ["C", 0.6667, 0.3333, 0.1857], ["C", 0.8333, 0.6667, 0.1857], ["C", 0.8333, 0.1667, 0.1857], ["Si", 1.0, 0.5, 0.2288], ["Si", 0.1667, 0.8333, 0.2288], ["Si", 0.0, 0.0, 0.2288], ["Si", 0.1667, 0.3333, 0.2288], ["Si", 0.3333, 0.6667, 0.2288], ["Si", 0.3333, 0.1667, 0.2288], ["Si", 0.5, 0.5, 0.2288], ["Si", 0.6667, 0.8333, 0.2288], ["Si", 0.5, 1.0, 0.2288], ["Si", 0.6667, 0.3333, 0.2288], ["Si", 0.8333, 0.6667, 0.2288], ["Si", 0.8333, 0.1667, 0.2288], ["C", 0.1667, 0.6667, 0.2431], ["C", 0.3333, 0.0, 0.2431], ["C", 0.1667, 0.1667, 0.2431], ["C", 0.3333, 0.5, 0.2431], ["C", 0.5, 0.8333, 0.2431], ["C", 0.5, 0.3333, 0.2431], ["C", 0.6667, 0.6667, 0.2431], ["C", 0.8333, 0.0, 0.2431], ["C", 0.6667, 0.1667, 0.2431], ["C", 0.8333, 0.5, 0.2431], ["C", 0.0, 0.8333, 0.2431], ["C", 0.0, 0.3333, 0.2431], ["H", 0.1667, 0.6667, 0.2674], ["H", 0.3333, 0.0, 0.2674], ["H", 0.1667, 0.1667, 0.2674], ["H", 0.3333, 0.5, 0.2674], ["H", 0.5, 0.8333, 0.2674], ["H", 0.5, 0.3333, 0.2674], ["H", 0.6667, 0.6667, 0.2674], ["H", 0.8333, 0.0, 0.2674], ["H", 0.6667, 0.1667, 0.2674], ["H", 0.8333, 0.5, 0.2674], ["H", 0.0, 0.8333, 0.2674], ["H", 0.0, 0.3333, 0.2674], ["N", 0.8321, 0.4723, 0.773], ["N", 0.6106, 0.1966, 0.8411], ["Hf", 0.6543, 0.2887, 0.7505], ["Hf", 0.4946, 0.8522, 0.6879], ["N", 0.9476, 0.2587, 0.7882], ["Hf", 0.3616, 0.4502, 0.8832], ["O", 0.1505, 0.3091, 0.9621], ["Y", 0.3253, 0.2776, 0.7519], ["O", 0.8656, 0.139, 0.9075], ["O", 0.0121, 0.4767, 0.9024], ["O", 0.1847, 0.5209, 0.8326], ["Hf", 0.1461, 0.1587, 0.6889], ["N", 0.5263, 0.67, 0.8275], ["O", 0.8276, 0.1667, 0.6589], ["O", 0.3431, 0.4633, 0.7852], ["N", 0.8351, 0.1907, 0.9629], ["O", 0.1639, 0.3353, 0.6597], ["N", 0.6665, 0.9178, 0.717], ["N", 0.3327, 0.1151, 0.9039], ["Hf", 0.1658, 0.9368, 0.8787], ["O", 0.4967, 0.2808, 0.786], ["N", 0.6552, 0.2851, 0.9047], ["N", 0.0096, 0.4995, 0.961], ["O", 0.0396, 0.7649, 0.73], ["O", 0.6484, 0.6189, 0.7742], ["Hf", 0.8169, 0.8768, 0.6903], ["O", 0.8537, 0.6223, 0.9015], ["Hf", 0.5787, 0.7432, 0.747], ["Hf", 0.3497, 0.6667, 0.8074], ["Hf", 0.9358, 0.5908, 0.8149], ["O", 0.0216, 0.0085, 0.963], ["O", 0.9764, 0.2191, 0.851], ["N", 0.8367, 0.6852, 0.6644], ["Hf", 0.8363, 0.0833, 0.7452], ["O", 0.4232, 0.8646, 0.8285], ["O", 0.22, 0.3451, 0.716], ["O", 0.0845, 0.7426, 0.8434], ["Hf", 0.003, 0.6694, 0.6861], ["Hf", 0.1279, 0.9571, 0.8067], ["O", 0.3391, 0.1859, 0.9627], ["O", 0.1539, 0.8203, 0.6596], ["O", 0.2894, 0.0372, 0.8381], ["Hf", 0.8989, 0.0269, 0.8753], ["O", 0.4265, 0.6534, 0.7107], ["Hf", 0.0019, 0.3305, 0.9358], ["Hf", 0.7276, 0.4555, 0.8763], ["O", 0.7189, 0.6924, 0.7185], ["N", 0.5216, 0.9486, 0.9003], ["Hf", 0.4291, 0.1314, 0.6942], ["Y", 0.6993, 0.6894, 0.9284], ["Hf", 0.0029, 0.6486, 0.9347], ["Hf", 0.5081, 0.1184, 0.8823], ["Y", 0.765, 0.8123, 0.8153], ["O", 0.3366, 0.6746, 0.6592], ["Hf", 0.8114, 0.2104, 0.8267], ["Hf", 0.2268, 0.5085, 0.6922], ["Hf", 0.5193, 0.48, 0.8115], ["O", 0.7399, 0.9034, 0.7737], ["Hf", 0.4703, 0.0756, 0.8087], ["N", 0.3118, 0.1627, 0.6611], ["Hf", 0.8115, 0.3056, 0.6858], ["O", 0.3401, 0.6813, 0.9605], ["O", 0.5003, 0.9995, 0.9615], ["N", 0.0307, 0.98, 0.9004], ["O", 0.3605, 0.902, 0.7123], ["O", 0.1245, 0.6347, 0.7843], ["O", 0.1869, 0.3072, 0.9061], ["N", 0.9598, 0.0403, 0.7178], ["N", 0.1782, 0.7747, 0.9024], ["O", 0.8545, 0.6742, 0.9614], ["O", 0.1404, 0.5819, 0.7237], ["Hf", 0.9964, 0.4296, 0.7602], ["O", 0.6603, 0.3361, 0.9642], ["O", 0.2532, 0.0989, 0.7189], ["O", 0.16, 0.1342, 0.7875], ["O", 0.7323, 0.5623, 0.8314], ["O", 0.6574, 0.8459, 0.6585], ["O", 0.8198, 0.507, 0.7129], ["O", 0.6329, 0.1246, 0.7789], ["O", 0.2807, 0.9471, 0.7788], ["O", 0.8861, 0.4313, 0.8444], ["O", 0.9427, 0.7712, 0.7896], ["Y", 0.1456, 0.2967, 0.8171], ["O", 0.7314, 0.9906, 0.8392], ["Hf", 0.3496, 0.8308, 0.9331], ["Hf", 0.6344, 0.4888, 0.6883], ["N", 0.0048, 0.4941, 0.6647], ["O", 0.9874, 0.0037, 0.6586], ["N", 0.6775, 0.8527, 0.9572], ["O", 0.9856, 0.9547, 0.8381], ["N", 0.521, 0.3384, 0.722], ["Hf", 0.1467, 0.6075, 0.8721], ["Hf", 0.2362, 0.7892, 0.748], ["Hf", 0.5354, 0.82, 0.8656], ["O", 0.4992, 0.5079, 0.6596], ["O", 0.4063, 0.7571, 0.7651], ["O", 0.5238, 0.4977, 0.9595], ["N", 0.8818, 0.2859, 0.7283], ["N", 0.6508, 0.3341, 0.6626], ["Hf", 0.8376, 0.6476, 0.7506], ["O", 0.1752, 0.8238, 0.9611], ["O", 0.7135, 0.8279, 0.8852], ["O", 0.6228, 0.1648, 0.7123], ["Hf", 0.6926, 0.0285, 0.937], ["Hf", 0.1649, 0.1333, 0.9321], ["Hf", 0.518, 0.3188, 0.9344], ["N", 0.3522, 0.6407, 0.8845], ["N", 0.5527, 0.474, 0.8975], ["O", 0.4906, 0.0037, 0.6592], ["O", 0.358, 0.3639, 0.8424]]}, "structure_after_r2scan": {"lattice_angstrom": [[9.228, 5.328, 0.0], [-9.228, 5.328, 0.0], [0.0, 0.0, 44.027]], "sites_fractional": [["Si", 0.9993, 0.4965, 0.6245], ["Si", 0.1647, 0.8321, 0.6227], ["Si", 0.9973, 0.9986, 0.6209], ["Si", 0.1637, 0.3308, 0.6221], ["Si", 0.3315, 0.6667, 0.6218], ["Si", 0.3291, 0.1658, 0.6231], ["Si", 0.4972, 0.4988, 0.623], ["Si", 0.6637, 0.8329, 0.6208], ["Si", 0.4963, 0.0005, 0.6218], ["Si", 0.6611, 0.3314, 0.6238], ["Si", 0.8329, 0.6684, 0.6246], ["Si", 0.8305, 0.1638, 0.6216], ["C", 0.1644, 0.6646, 0.6087], ["C", 0.3302, 0.999, 0.6083], ["C", 0.1634, 0.1658, 0.6078], ["C", 0.331, 0.4992, 0.6087], ["C", 0.4974, 0.8334, 0.608], ["C", 0.4969, 0.3328, 0.6084], ["C", 0.6652, 0.6659, 0.6089], ["C", 0.8307, 0.9983, 0.6075], ["C", 0.6642, 0.1662, 0.6084], ["C", 0.8322, 0.4996, 0.6101], ["C", 0.9984, 0.8324, 0.6084], ["C", 0.9981, 0.3316, 0.6084], ["Si", 0.1658, 0.6659, 0.5656], ["Si", 0.3326, 0.9998, 0.5654], ["Si", 0.1662, 0.1666, 0.5651], ["Si", 0.3329, 0.4996, 0.5654], ["Si", 0.4993, 0.8333, 0.565], ["Si", 0.4996, 0.3332, 0.5656], ["Si", 0.6668, 0.6661, 0.5656], ["Si", 0.8329, 0.9998, 0.5648], ["Si", 0.6661, 0.1669, 0.5654], ["Si", 0.8332, 0.5, 0.5663], ["Si", 0.9995, 0.8327, 0.5654], ["Si", 0.9997, 0.3334, 0.5654], ["C", 0.1667, 0.5, 0.5511], ["C", 0.3333, 0.8333, 0.5511], ["C", 0.1667, 1.0, 0.5511], ["C", 0.3333, 0.3333, 0.5511], ["C", 0.5, 0.6667, 0.5511], ["C", 0.5, 0.1667, 0.5511], ["C", 0.6667, 0.5, 0.5511], ["C", 0.8333, 0.8333, 0.5511], ["C", 0.6667, 1.0, 0.5511], ["C", 0.8333, 0.3333, 0.5511], ["C", 0.0, 0.6667, 0.5511], ["C", 0.0, 0.1667, 0.5511], ["Si", 0.1667, 0.5, 0.5081], ["Si", 0.3333, 0.8333, 0.5081], ["Si", 0.1667, 1.0, 0.5081], ["Si", 0.3333, 0.3333, 0.5081], ["Si", 0.5, 0.6667, 0.5081], ["Si", 0.5, 0.1667, 0.5081], ["Si", 0.6667, 0.5, 0.5081], ["Si", 0.8333, 0.8333, 0.5081], ["Si", 0.6667, 1.0, 0.5081], ["Si", 0.8333, 0.3333, 0.5081], ["Si", 0.0, 0.6667, 0.5081], ["Si", 0.0, 0.1667, 0.5081], ["C", 0.1667, 0.6667, 0.4937], ["C", 0.3333, 0.0, 0.4937], ["C", 0.1667, 0.1667, 0.4937], ["C", 0.3333, 0.5, 0.4937], ["C", 0.5, 0.8333, 0.4937], ["C", 0.5, 0.3333, 0.4937], ["C", 0.6667, 0.6667, 0.4937], ["C", 0.8333, 0.0, 0.4937], ["C", 0.6667, 0.1667, 0.4937], ["C", 0.8333, 0.5, 0.4937], ["C", 0.0, 0.8333, 0.4937], ["C", 0.0, 0.3333, 0.4937], ["Si", 0.1667, 0.6667, 0.4509], ["Si", 0.3333, 0.0, 0.4509], ["Si", 0.1667, 0.1667, 0.4509], ["Si", 0.3333, 0.5, 0.4509], ["Si", 0.5, 0.8333, 0.4509], ["Si", 0.5, 0.3333, 0.4509], ["Si", 0.6667, 0.6667, 0.4509], ["Si", 0.8333, 0.0, 0.4509], ["Si", 0.6667, 0.1667, 0.4509], ["Si", 0.8333, 0.5, 0.4509], ["Si", 0.0, 0.8333, 0.4509], ["Si", 0.0, 0.3333, 0.4509], ["C", 1.0, 0.5, 0.4367], ["C", 0.1667, 0.8333, 0.4367], ["C", 0.0, 0.0, 0.4367], ["C", 0.1667, 0.3333, 0.4367], ["C", 0.3333, 0.6667, 0.4367], ["C", 0.3333, 0.1667, 0.4367], ["C", 0.5, 0.5, 0.4367], ["C", 0.6667, 0.8333, 0.4367], ["C", 0.5, 1.0, 0.4367], ["C", 0.6667, 0.3333, 0.4367], ["C", 0.8333, 0.6667, 0.4367], ["C", 0.8333, 0.1667, 0.4367], ["Si", 1.0, 0.5, 0.3937], ["Si", 0.1667, 0.8333, 0.3937], ["Si", 0.0, 0.0, 0.3937], ["Si", 0.1667, 0.3333, 0.3937], ["Si", 0.3333, 0.6667, 0.3937], ["Si", 0.3333, 0.1667, 0.3937], ["Si", 0.5, 0.5, 0.3937], ["Si", 0.6667, 0.8333, 0.3937], ["Si", 0.5, 1.0, 0.3937], ["Si", 0.6667, 0.3333, 0.3937], ["Si", 0.8333, 0.6667, 0.3937], ["Si", 0.8333, 0.1667, 0.3937], ["C", 0.1667, 0.6667, 0.3794], ["C", 0.3333, 0.0, 0.3794], ["C", 0.1667, 0.1667, 0.3794], ["C", 0.3333, 0.5, 0.3794], ["C", 0.5, 0.8333, 0.3794], ["C", 0.5, 0.3333, 0.3794], ["C", 0.6667, 0.6667, 0.3794], ["C", 0.8333, 0.0, 0.3794], ["C", 0.6667, 0.1667, 0.3794], ["C", 0.8333, 0.5, 0.3794], ["C", 0.0, 0.8333, 0.3794], ["C", 0.0, 0.3333, 0.3794], ["H", 0.1667, 0.6667, 0.3551], ["H", 0.3333, 0.0, 0.3551], ["H", 0.1667, 0.1667, 0.3551], ["H", 0.3333, 0.5, 0.3551], ["H", 0.5, 0.8333, 0.3551], ["H", 0.5, 0.3333, 0.3551], ["H", 0.6667, 0.6667, 0.3551], ["H", 0.8333, 0.0, 0.3551], ["H", 0.6667, 0.1667, 0.3551], ["H", 0.8333, 0.5, 0.3551], ["H", 0.0, 0.8333, 0.3551], ["H", 0.0, 0.3333, 0.3551], ["Si", 0.0023, 0.499, 0.0003], ["Si", 0.1696, 0.8313, 0.9995], ["Si", 0.0039, 0.0017, 0.0002], ["Si", 0.1648, 0.3296, 0.0001], ["Si", 0.3354, 0.6671, 0.9989], ["Si", 0.3346, 0.1702, 0.0011], ["Si", 0.5051, 0.5, 0.9984], ["Si", 0.6707, 0.8386, 0.998], ["Si", 0.5015, 0.9992, 0.9994], ["Si", 0.6667, 0.3325, 0.0009], ["Si", 0.8384, 0.6678, 0.0004], ["Si", 0.8353, 0.1711, 0.0009], ["C", 0.1696, 0.6667, 0.0143], ["C", 0.3348, 0.001, 0.0128], ["C", 0.1687, 0.1675, 0.0151], ["C", 0.3356, 0.499, 0.012], ["C", 0.5017, 0.8333, 0.0136], ["C", 0.5012, 0.3347, 0.0148], ["C", 0.6699, 0.669, 0.0127], ["C", 0.8365, 0.0022, 0.0139], ["C", 0.6653, 0.1655, 0.0146], ["C", 0.8347, 0.4997, 0.0143], ["C", 0.004, 0.834, 0.014], ["C", 0.0031, 0.3346, 0.0152], ["Si", 0.1672, 0.6666, 0.057], ["Si", 0.3335, 0.9999, 0.0568], ["Si", 0.1668, 0.167, 0.0575], ["Si", 0.3337, 0.4997, 0.0563], ["Si", 0.5005, 0.8334, 0.0566], ["Si", 0.5, 0.3338, 0.0573], ["Si", 0.667, 0.6672, 0.0564], ["Si", 0.8336, 0.0001, 0.0568], ["Si", 0.6659, 0.1659, 0.0572], ["Si", 0.8335, 0.4998, 0.0571], ["Si", 0.0008, 0.8333, 0.057], ["Si", 0.0007, 0.3335, 0.0575], ["C", 0.1667, 0.5, 0.0714], ["C", 0.3333, 0.8333, 0.0714], ["C", 0.1667, 1.0, 0.0714], ["C", 0.3333, 0.3333, 0.0714], ["C", 0.5, 0.6667, 0.0714], ["C", 0.5, 0.1667, 0.0714], ["C", 0.6667, 0.5, 0.0714], ["C", 0.8333, 0.8333, 0.0714], ["C", 0.6667, 1.0, 0.0714], ["C", 0.8333, 0.3333, 0.0714], ["C", 0.0, 0.6667, 0.0714], ["C", 0.0, 0.1667, 0.0714], ["Si", 0.1667, 0.5, 0.1144], ["Si", 0.3333, 0.8333, 0.1144], ["Si", 0.1667, 1.0, 0.1144], ["Si", 0.3333, 0.3333, 0.1144], ["Si", 0.5, 0.6667, 0.1144], ["Si", 0.5, 0.1667, 0.1144], ["Si", 0.6667, 0.5, 0.1144], ["Si", 0.8333, 0.8333, 0.1144], ["Si", 0.6667, 1.0, 0.1144], ["Si", 0.8333, 0.3333, 0.1144], ["Si", 0.0, 0.6667, 0.1144], ["Si", 0.0, 0.1667, 0.1144], ["C", 0.1667, 0.6667, 0.1287], ["C", 0.3333, 0.0, 0.1287], ["C", 0.1667, 0.1667, 0.1287], ["C", 0.3333, 0.5, 0.1287], ["C", 0.5, 0.8333, 0.1287], ["C", 0.5, 0.3333, 0.1287], ["C", 0.6667, 0.6667, 0.1287], ["C", 0.8333, 0.0, 0.1287], ["C", 0.6667, 0.1667, 0.1287], ["C", 0.8333, 0.5, 0.1287], ["C", 0.0, 0.8333, 0.1287], ["C", 0.0, 0.3333, 0.1287], ["Si", 0.1667, 0.6667, 0.1716], ["Si", 0.3333, 0.0, 0.1716], ["Si", 0.1667, 0.1667, 0.1716], ["Si", 0.3333, 0.5, 0.1716], ["Si", 0.5, 0.8333, 0.1716], ["Si", 0.5, 0.3333, 0.1716], ["Si", 0.6667, 0.6667, 0.1716], ["Si", 0.8333, 0.0, 0.1716], ["Si", 0.6667, 0.1667, 0.1716], ["Si", 0.8333, 0.5, 0.1716], ["Si", 0.0, 0.8333, 0.1716], ["Si", 0.0, 0.3333, 0.1716], ["C", 1.0, 0.5, 0.1857], ["C", 0.1667, 0.8333, 0.1857], ["C", 0.0, 0.0, 0.1857], ["C", 0.1667, 0.3333, 0.1857], ["C", 0.3333, 0.6667, 0.1857], ["C", 0.3333, 0.1667, 0.1857], ["C", 0.5, 0.5, 0.1857], ["C", 0.6667, 0.8333, 0.1857], ["C", 0.5, 1.0, 0.1857], ["C", 0.6667, 0.3333, 0.1857], ["C", 0.8333, 0.6667, 0.1857], ["C", 0.8333, 0.1667, 0.1857], ["Si", 1.0, 0.5, 0.2288], ["Si", 0.1667, 0.8333, 0.2288], ["Si", 0.0, 0.0, 0.2288], ["Si", 0.1667, 0.3333, 0.2288], ["Si", 0.3333, 0.6667, 0.2288], ["Si", 0.3333, 0.1667, 0.2288], ["Si", 0.5, 0.5, 0.2288], ["Si", 0.6667, 0.8333, 0.2288], ["Si", 0.5, 1.0, 0.2288], ["Si", 0.6667, 0.3333, 0.2288], ["Si", 0.8333, 0.6667, 0.2288], ["Si", 0.8333, 0.1667, 0.2288], ["C", 0.1667, 0.6667, 0.2431], ["C", 0.3333, 0.0, 0.2431], ["C", 0.1667, 0.1667, 0.2431], ["C", 0.3333, 0.5, 0.2431], ["C", 0.5, 0.8333, 0.2431], ["C", 0.5, 0.3333, 0.2431], ["C", 0.6667, 0.6667, 0.2431], ["C", 0.8333, 0.0, 0.2431], ["C", 0.6667, 0.1667, 0.2431], ["C", 0.8333, 0.5, 0.2431], ["C", 0.0, 0.8333, 0.2431], ["C", 0.0, 0.3333, 0.2431], ["H", 0.1667, 0.6667, 0.2674], ["H", 0.3333, 0.0, 0.2674], ["H", 0.1667, 0.1667, 0.2674], ["H", 0.3333, 0.5, 0.2674], ["H", 0.5, 0.8333, 0.2674], ["H", 0.5, 0.3333, 0.2674], ["H", 0.6667, 0.6667, 0.2674], ["H", 0.8333, 0.0, 0.2674], ["H", 0.6667, 0.1667, 0.2674], ["H", 0.8333, 0.5, 0.2674], ["H", 0.0, 0.8333, 0.2674], ["H", 0.0, 0.3333, 0.2674], ["N", 0.8403, 0.4562, 0.7726], ["N", 0.617, 0.1635, 0.8407], ["Hf", 0.662, 0.2708, 0.75], ["Hf", 0.5034, 0.8478, 0.6882], ["N", 0.9644, 0.2397, 0.7867], ["Hf", 0.3643, 0.4628, 0.8799], ["O", 0.1466, 0.3087, 0.9622], ["Y", 0.3267, 0.2557, 0.7525], ["O", 0.8751, 0.1378, 0.9078], ["O", 0.0088, 0.478, 0.9026], ["O", 0.2167, 0.4973, 0.8411], ["Hf", 0.1503, 0.1494, 0.6889], ["N", 0.5281, 0.6452, 0.8321], ["O", 0.829, 0.1619, 0.6589], ["O", 0.347, 0.4428, 0.7874], ["N", 0.8333, 0.1886, 0.9627], ["O", 0.1658, 0.3284, 0.6601], ["N", 0.675, 0.9081, 0.7178], ["N", 0.3297, 0.1119, 0.9049], ["Hf", 0.1662, 0.9361, 0.8802], ["O", 0.5017, 0.2597, 0.7865], ["N", 0.6474, 0.2902, 0.9032], ["N", 0.0064, 0.4977, 0.9615], ["O", 0.0471, 0.7407, 0.7315], ["O", 0.6533, 0.6052, 0.7756], ["Hf", 0.8215, 0.8676, 0.69], ["O", 0.8522, 0.6299, 0.9033], ["Hf", 0.5892, 0.7326, 0.7472], ["Hf", 0.3534, 0.6399, 0.809], ["Hf", 0.9385, 0.567, 0.8147], ["O", 0.0238, 0.0101, 0.9637], ["O", 0.9784, 0.1965, 0.8498], ["N", 0.8365, 0.6771, 0.6648], ["Hf", 0.8449, 0.0697, 0.746], ["O", 0.4236, 0.8387, 0.8284], ["O", 0.2291, 0.3335, 0.7167], ["O", 0.0881, 0.7215, 0.8428], ["Hf", 0.0049, 0.6627, 0.6857], ["Hf", 0.1344, 0.9308, 0.8086], ["O", 0.3351, 0.1857, 0.9631], ["O", 0.1534, 0.817, 0.6599], ["O", 0.3014, 0.0191, 0.8397], ["Hf", 0.8982, 0.0148, 0.8765], ["O", 0.4396, 0.6464, 0.7106], ["Hf", 0.0, 0.3322, 0.936], ["Hf", 0.7169, 0.4702, 0.8786], ["O", 0.7267, 0.682, 0.7192], ["N", 0.5281, 0.9557, 0.9001], ["Hf", 0.4328, 0.1223, 0.6931], ["Y", 0.6945, 0.6887, 0.9311], ["Hf", 0.0039, 0.6508, 0.9357], ["Hf", 0.5053, 0.117, 0.8811], ["Y", 0.7691, 0.7935, 0.8161], ["O", 0.3401, 0.6709, 0.6599], ["Hf", 0.8177, 0.191, 0.8246], ["Hf", 0.2444, 0.5003, 0.6923], ["Hf", 0.5232, 0.4572, 0.8119], ["O", 0.748, 0.8889, 0.7746], ["Hf", 0.4776, 0.0563, 0.808], ["N", 0.3159, 0.1586, 0.6613], ["Hf", 0.8157, 0.3, 0.686], ["O", 0.3384, 0.6754, 0.9615], ["O", 0.5012, 0.991, 0.9611], ["N", 0.031, 0.9765, 0.9026], ["O", 0.3646, 0.885, 0.7138], ["O", 0.1353, 0.6039, 0.7877], ["O", 0.2025, 0.319, 0.9053], ["N", 0.9671, 0.0254, 0.7182], ["N", 0.1773, 0.7726, 0.903], ["O", 0.8539, 0.6725, 0.9625], ["O", 0.1538, 0.56, 0.7255], ["Hf", 0.0058, 0.4117, 0.7598], ["O", 0.652, 0.3287, 0.9641], ["O", 0.258, 0.0854, 0.7183], ["O", 0.1705, 0.1099, 0.7896], ["O", 0.7358, 0.5426, 0.8321], ["O", 0.661, 0.8413, 0.6587], ["O", 0.8221, 0.4943, 0.7123], ["O", 0.6467, 0.1098, 0.7792], ["O", 0.2827, 0.9186, 0.7802], ["O", 0.902, 0.4049, 0.8402], ["O", 0.9467, 0.7524, 0.7903], ["Y", 0.1543, 0.2708, 0.8186], ["O", 0.7369, 0.9676, 0.8392], ["Hf", 0.3541, 0.8159, 0.9308], ["Hf", 0.6346, 0.4789, 0.6887], ["N", 0.0034, 0.4893, 0.6647], ["O", 0.9888, 0.9992, 0.6586], ["N", 0.676, 0.8531, 0.9589], ["O", 0.9958, 0.9337, 0.8412], ["N", 0.5275, 0.3272, 0.7231], ["Hf", 0.1511, 0.6057, 0.8734], ["Hf", 0.2462, 0.7667, 0.7487], ["Hf", 0.5398, 0.8213, 0.8664], ["O", 0.4991, 0.5015, 0.6604], ["O", 0.4145, 0.7359, 0.7667], ["O", 0.5222, 0.4959, 0.9607], ["N", 0.876, 0.269, 0.7289], ["N", 0.651, 0.3249, 0.6632], ["Hf", 0.8434, 0.632, 0.7509], ["O", 0.1742, 0.8178, 0.9615], ["O", 0.7111, 0.8298, 0.8899], ["O", 0.6222, 0.1469, 0.7117], ["Hf", 0.6958, 0.0245, 0.9366], ["Hf", 0.1637, 0.1368, 0.9322], ["Hf", 0.5113, 0.3165, 0.9345], ["N", 0.3592, 0.6571, 0.8907], ["N", 0.55, 0.4838, 0.8987], ["O", 0.4894, 0.9953, 0.6595], ["O", 0.3724, 0.341, 0.8434]]}, "definitions": "The barrier for holes is the channel's valence edge less the insulator's, and that for electrons is the insulator's conduction edge less the channel's. By our own rule, the glass's valence edge passes over one filled level for every 20 anions, which in oxides usually puts it 0.2 to 0.7 eV under the highest, and with nitrogen can put it further. Its conduction edge passes over up to as many empty levels that are spread over fewer than ten atoms.", "run_times": ["r²SCAN and HSE06 on the channel's crystal (8 atoms): 8 s on 16 vCPUs (Intel Xeon).", "melt, quench and vibrations of the glass with PET-MAD, 6 runs (105 atoms): 1,625 to 1,738 s each on 4 vCPUs (AMD EPYC).", "r²SCAN relaxation of the glass in the DFT code, 6 runs (105 atoms): 248 to 1,075 s each on 16 vCPUs (AMD EPYC, Intel Xeon).", "levels of the glass in the DFT code, once with HSE06 and twice with dielectric-dependent PBE0, 6 runs (105 atoms): 567 to 941 s each on 16 vCPUs (AMD EPYC).", "melt and quench of the insulator on the channel with PET-MAD, 10 runs (278 atoms): 1,010 to 2,193 s each on 16 vCPUs (AMD EPYC, Intel Xeon).", "r²SCAN relaxation of the stack in the DFT code, 10 runs (374 atoms): 303 to 658 s each on 16 vCPUs (AMD EPYC, Intel Xeon)."]}